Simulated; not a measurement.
{"formula": "TaNbSe3", "space_group": "P2_1/m", "property": "plasma frequency and Fermi velocity", "method": {"name": "r²SCAN", "program": "The DFT code and BoltzTraP2 26.3.1", "known_error": "In our tests on 28 metals, its plasma frequencies missed the measured ones by 13% in the median and were mostly too high, most of all in the magnets Fe and FeSn, at 1.7 and 2.6 times the measured."}, "notes": ["BoltzTraP2 interpolated the bands from 757 irreducible k-points. The sums over the Fermi surface are at 300 K, without spin–orbit coupling. The plasma frequency is Drude's, unscreened. All electrons are taken to have one mean free path λ, which isn't calculated. Correlations that make electrons heavier are left out."], "structure": {"cell": {"a": 6.621, "b": 3.456, "c": 9.282, "beta": 104.37}, "sites": [["Ta", "2e", 0.1148, 0.25, 0.1347], ["Nb", "2e", 0.3257, 0.25, 0.5028], ["Se", "2e", 0.5225, 0.25, 0.2957], ["Se", "2e", 0.7311, 0.25, 0.0119], ["Se", "2e", 0.9653, 0.25, 0.6609]], "relaxed_in": "r²SCAN", "starting_structure": "a calculated one, made by putting other elements into a structure from the Materials Project or the Crystallography Open Database and relaxing it with the learned potential PET-OMat"}, "values": {"plasma_frequency_eV": 1.89, "rms_fermi_velocity_1e5_m_per_s": 3.02, "resistivity_times_mean_free_path_1e-16_ohm_m2": 45.1, "lowest_plasma_frequency_eV": 1.39, "highest_plasma_frequency_eV": 2.4, "resistivity_times_mean_free_path_along_best_axis_1e-16_ohm_m2": 31.3, "resistivity_times_mean_free_path_along_worst_axis_1e-16_ohm_m2": 75.1}, "ground_state": {"method": "r²SCAN", "program": "dft", "energy_above_hull_meV_per_atom": 24, "magnetic_order": "none"}, "notes_on_the_results": {"notes": ["The plasma frequency is 2.40 eV along b, 1.74 at 17° from the normal to the bc plane and 1.39 at 17° from c, with a root mean square of 1.89. On their own k-mesh, these sums have 0.31 states per eV and atom at the Fermi level.", "The resistivity times λ is 31.3 × 10⁻¹⁶ Ω m² along b, 47.0 at 10° from the normal to the bc plane and 75.1 at 10° from c, with a harmonic mean of 45.1."]}, "run_times": {"this_property": ["r²SCAN single point with band energies, 5 runs (10 atoms, 210 k-points): from 11 s (bands at 110 k-points) to 23 s (bands at 757 k-points) on 16 vCPUs (AMD EPYC), summing to 87 s.", "BoltzTraP2, band interpolation and Boltzmann transport, 3 runs (10 atoms, 4 bands): from 3 s (110 irreducible k-points) to 6 s (757 irreducible k-points) on 4 vCPUs (AMD EPYC), summing to 12 s.", "Together these used 24 vCPU-minutes."]}}